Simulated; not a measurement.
{"formula": "UPuN2", "space_group": "R-3m", "property": "plasma frequency and Fermi velocity", "method": {"name": "r²SCAN", "program": "The DFT code and BoltzTraP2 26.3.1", "known_error": "In our tests on 28 metals, its plasma frequencies missed the measured ones by 13% in the median and were mostly too high, most of all in the magnets Fe and FeSn, at 1.7 and 2.6 times the measured."}, "notes": ["BoltzTraP2 interpolated the bands from 396 irreducible k-points. The sums over the Fermi surface are at 300 K, without spin–orbit coupling. The plasma frequency is Drude's, unscreened. All electrons are taken to have one mean free path λ, which isn't calculated. Correlations that make electrons heavier are left out.", "In reality an actinide's 5f bands are much changed by spin–orbit coupling and by correlation, which are left out, so these figures are only a rough guide wherever those bands reach the Fermi level.", "These are the figures of the magnetic order that is given, and can change much with that order.", "The remaining notes are on the crystal's structure and ground state.", "A partly filled 5f shell has several states in r²SCAN, and a calculation can end in one that is up to 0.1 eV per atom above the lowest, with another gap and another ranking of the magnetic orders. In our tests, r²SCAN's volumes for metals with moments on uranium, plutonium or americium ran from 6% too small to 15% too large. In our tests against measurement, r²SCAN bound U₂N₃ too strongly, by 0.12 to 0.15 eV per atom, though it had UN's formation energy right.", "The ground state's moments on uranium and plutonium are the spins alone, without the orbital moments that spin–orbit coupling brings. The real moments on uranium and plutonium, and their order, may be quite different, and in many such metals they vanish.", "r²SCAN can give a metal moments that are too large, or that the real one lacks, and can choose the wrong order."], "caution": "The crystal's structure or ground state is in some doubt; see the notes after the results.", "values": {"plasma_frequency_eV": 2.29, "rms_fermi_velocity_1e5_m_per_s": 1.67, "resistivity_times_mean_free_path_1e-16_ohm_m2": 18.6, "lowest_plasma_frequency_eV": 2.13, "highest_plasma_frequency_eV": 2.58, "resistivity_times_mean_free_path_along_best_axis_1e-16_ohm_m2": 17.4, "resistivity_times_mean_free_path_along_worst_axis_1e-16_ohm_m2": 19.2, "spin_polarisation_of_current_percent": -41}, "structure": {"cell": {"a": 3.456, "c": 17.334}, "sites": [["U", "3a", 0, 0, 0], ["Pu", "3b", 0, 0, 0.5], ["N", "6c", 0, 0, 0.2571]], "relaxed_in": "r²SCAN", "starting_structure": "a calculated one from the Materials Project"}, "ground_state": {"method": "r²SCAN", "program": "dft", "energy_above_hull_meV_per_atom": 0, "magnetic_order": "ferrimagnetic"}, "notes_on_the_results": {"notes": ["The plasma frequency is 2.13 eV in the ab plane and 2.58 along c, with a root mean square of 2.29.", "The resistivity times λ is 19.2 × 10⁻¹⁶ Ω m² in the ab plane and 17.4 along c, with a harmonic mean of 18.6.", "The mean plasma frequency is 1.25 eV for the majority spin and 1.92 eV for the minority spin, which add in squares. In these sums the two spins have 0.46 and 0.62 states per eV and atom, with root-mean-square velocities of 1.39 and 1.85 × 10⁵ m/s. With one relaxation time, the current's spin polarisation is 41%, in favour of the minority spin.", "The remaining notes are on the crystal's structure and ground state.", "DFT can miss strong correlation in the 5f bands of uranium and plutonium, so the real states at the Fermi level may be quite different."]}, "run_times": {"this_property": ["r²SCAN single point with band energies, 3 runs (4 atoms, 4,000 k-points, spin-polarised): from 38 s (bands at 396 k-points) to 2.2 min (bands at 320 k-points) on 16 vCPUs (Intel Xeon), summing to 3.8 min.", "BoltzTraP2, band interpolation and Boltzmann transport, 2 runs (4 atoms, 6 bands): 5 s (132 irreducible k-points) and 8 s (396 irreducible k-points) on 4 vCPUs (AMD EPYC).", "Together these used 61 vCPU-minutes."]}}